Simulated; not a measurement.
{"layers_of": "Al", "formula": "Al", "series": "Only the coverage changes.", "face": "Ir(100)", "about": "Part of a network of reactions for the thermal atomic layer deposition of Ir on itself. The slab was cut from the crystal at rev-vdW-DF2's lattice (a = 3.859 Å), and is 7.7 Å thick, with its lowest 60% of atoms held. In rev-vdW-DF2 its surface energy is 22% above that of the lowest face that was tried, (111). In rev-vdW-DF2's tests of this slab with Cl, CO and an adatom, a finer k-mesh than the energies' moved an energy of adsorption by up to 0.009 eV (0.5%), a wider cell (where the site was the same) by 0.02 eV (0.9%), and more held layers by 0.06 eV (3.3%), where the percentages are of those energies' mean size. This face is as it was cut. A real clean Ir(100) takes on a denser, nearly hexagonal top layer, which many adsorbates undo, and which wasn't calculated.", "method": "Plane-wave PAW DFT in our DFT code. rev-vdW-DF2 made the structures and vibrations, from starts that learned potentials proposed, and r²SCAN+rVV10, optB88-vdW and RPBE are single points on those structures. optB88-vdW is close kin to rev-vdW-DF2, so their agreement shows little. RPBE has no dispersion, so it binds large fragments too weakly, to the slab and to each other. A star marks what is adsorbed. Energies are electronic, with no zero-point energy unless they say so. PET-MAD ran with D3 dispersion. The slab is Ir80, with its lowest 48 atoms held, in a cell of 1.19 nm² by 22.5 Å, with a dipole correction. Its k-mesh is 2×2 shifted for structures and 3×3 shifted for energies, which are extrapolated from a Gaussian smearing of 0.2 eV. Each energy had a search for lower electronic states. rev-vdW-DF2's also tested for a magnet, and the other methods have spin only where it found one. Each layer is the lowest that was found with every copy whole and touching the slab, and with no atom of the slab over about 1.8 Å from its site. It has to repeat with the cell, so an order that doesn't fit is missed. Copies may not come within bonding distance, of about 1.25 single bonds, except by metal, Si or B atoms, or as bare P. Nothing here tests a layer against breaking up, or against a compound of the film.", "known_errors": ["Against 9 binding energies of H, O and small molecules on Ru, Rh and Ir, derived from measurements, the mean absolute error was 0.33 eV (29% of the mean size) in rev-vdW-DF2, 0.49 (43%) in r²SCAN+rVV10, 0.33 (29%) in optB88-vdW and 0.29 (25%) in RPBE. In rev-vdW-DF2, all of them were too strong. RPBE's error is mostly that of NH₃ and two alkanes, which it binds too weakly or not at all. In rev-vdW-DF2, 7 differences between them of over 0.2 eV (0.61 on average) were 25% off, and 100% had the right sign. So rev-vdW-DF2 missed our pass mark (0.2 eV and 25%, with differences under 50% off and 85% right in sign). Trends between faces are barely tested. No measured case had a halogen, a precursor or a large ligand, or was on Mo or a compound.", "Against the 7 densest layers seen in vacuum on Ru and Rh, the mean absolute error was 0.10 of a layer (17% of the mean size) in rev-vdW-DF2, 0.14 (23%) in r²SCAN+rVV10, 0.10 (17%) in optB88-vdW and 0.08 (14%) in RPBE. Ours end where one more molecule binds by under 30 kT, partly at assumed temperatures, and Cl's and Br's were 56% and 31% too dense in rev-vdW-DF2, though slow sticking may limit the measured ones. Against 2 measured falls of binding with coverage on Ru, the mean absolute error was 0.18 eV (41% of the mean size) in rev-vdW-DF2, 0.15 (34%) in r²SCAN+rVV10, 0.18 (40%) in optB88-vdW and 0.07 (16%) in RPBE. So rev-vdW-DF2 met our pass mark (20% in the layers, and 0.2 eV and 50% in the falls). No measured case was of a large ligand, or on Mo or a compound.", "For 42 random fragments and faces, a search twice as long from another seed differed by 0.010 eV a copy on average over 216 counts (4% of their mean change with coverage), and 0.24 at worst, where no atom of the slab had moved by over 0.8 Å. Where one had, it was 0.037 eV a copy on average over 69 counts (11% of their mean change with coverage), and 0.23 at worst.", "In 54 random cases with no spin in the narrower cells, VASP's r²SCAN+rVV10 gave the changes in a copy's mean energy with coverage within 0.011 eV of this program's on average (2.4% of their mean size), and 0.05 eV at worst."], "search": "At each count the learned potential PET-MAD began 64 to 96 relaxations, of ordered and random arrangements and of changes to the lowest. Another learned potential also ranked the lowest, with short anneals. DFT relaxed up to 4 of each count, and a lower one may exist.", "reaction": "Al(solid) → Al*", "how_to_read": "A further copy's energy is the mean for those added since the row before. Structures have z from the clean slab's highest atom. Only the last listed copy vibrates, with everything else still, and it needn't be a typical one.", "clean_face_in_rev-vdW-DF2": {"sides_Å": [[10.91, 0.0], [0.0, 10.91]], "repeats_of_its_smallest_cell": 16, "work_function_eV": 5.81, "highest_atoms_Å": "Ir 1.36 1.36 -1.82; Ir 1.36 4.09 -1.82; Ir 1.36 6.82 -1.82; Ir 1.36 9.55 -1.82; Ir 4.09 1.36 -1.82; Ir 4.09 4.09 -1.82; Ir 4.09 6.82 -1.82; Ir 4.09 9.55 -1.82; Ir 6.82 1.36 -1.82; Ir 6.82 4.09 -1.82; Ir 6.82 6.82 -1.82; Ir 6.82 9.55 -1.82; Ir 9.55 1.36 -1.82; Ir 9.55 4.09 -1.82; Ir 9.55 6.82 -1.82; Ir 9.55 9.55 -1.82; Ir 0.00 0.00 0.00; Ir 0.00 2.73 0.00; Ir 0.00 5.46 0.00; Ir 0.00 8.19 0.00; Ir 2.73 0.00 0.00; Ir 2.73 2.73 0.00; Ir 2.73 5.46 0.00; Ir 2.73 8.19 0.00; Ir 5.46 0.00 0.00; Ir 5.46 2.73 0.00; Ir 5.46 5.46 0.00; Ir 5.46 8.19 0.00; Ir 8.19 0.00 0.00; Ir 8.19 2.73 0.00; Ir 8.18 5.46 0.00; Ir 8.19 8.19 0.00"}, "layers": [{"copies": 1, "per_nm²": 0.8, "each_further_copy_eV": {"rev-vdW-DF2": -2.12, "r²SCAN+rVV10": -2.27, "optB88-vdW": -2.16, "RPBE": -1.83, "range": "0.44 eV, 21% of their mean size (0.15 eV without RPBE)", "signs": "agree"}, "in_rev-vdW-DF2": {"copies_by_their_bonds": {"Al to 4 Ir": 1}, "bonds_to_the_slab_Å": {"Al–Ir": "2.51"}, "mean_bader_charge_e": 1.5, "work_function_eV": 5.4, "largest_move_of_a_slab_atom_Å": 0.05, "the_last_copy's_wavenumbers_cm-1": "234 235 298", "structure_Å": "Al 9.55 1.36 1.60"}}, {"copies": 4, "per_nm²": 3.4, "each_further_copy_eV": {"rev-vdW-DF2": -2.02, "r²SCAN+rVV10": -2.18, "optB88-vdW": -2.04, "RPBE": -1.73, "range": "0.45 eV, 23% of their mean size (0.16 eV without RPBE)", "signs": "agree"}, "mean_of_all_copies_eV": {"rev-vdW-DF2": -2.05, "r²SCAN+rVV10": -2.21, "optB88-vdW": -2.07, "RPBE": -1.76}, "in_rev-vdW-DF2": {"copies_by_their_bonds": {"Al to 4 Ir": 4}, "bonds_to_the_slab_Å": {"Al–Ir": "2.47 to 2.55"}, "to_the_nearest_other_copy_Å": "2.88 to 3.95", "contacts_of_bonding_length_between_copies": {"Al–Al": 1}, "mean_bader_charge_e": 1.48, "work_function_eV": 4.53, "largest_move_of_a_slab_atom_Å": 0.09, "the_last_copy's_wavenumbers_cm-1": "233 260 294", "structure_Å": "Al 9.54 4.17 1.62; Al 1.37 9.46 1.62; Al 6.79 1.34 1.60; Al 1.40 1.42 1.63"}}, {"copies": 6, "per_nm²": 5.0, "each_further_copy_eV": {"rev-vdW-DF2": -2.01, "r²SCAN+rVV10": -2.17, "optB88-vdW": -2.03, "RPBE": -1.7, "range": "0.47 eV, 24% of their mean size (0.16 eV without RPBE)", "signs": "agree"}, "mean_of_all_copies_eV": {"rev-vdW-DF2": -2.03, "r²SCAN+rVV10": -2.19, "optB88-vdW": -2.06, "RPBE": -1.74}, "in_rev-vdW-DF2": {"copies_by_their_bonds": {"Al to 4 Ir": 6}, "bonds_to_the_slab_Å": {"Al–Ir": "2.48 to 2.54"}, "to_the_nearest_other_copy_Å": "2.83 to 3.94", "contacts_of_bonding_length_between_copies": {"Al–Al": 1}, "mean_bader_charge_e": 1.46, "work_function_eV": 4.09, "largest_move_of_a_slab_atom_Å": 0.08, "the_last_copy's_wavenumbers_cm-1": "243 243 301", "structure_Å": "Al 1.39 1.40 1.63; Al 4.09 6.73 1.63; Al 6.79 1.40 1.63; Al 9.55 4.16 1.61; Al 4.09 9.56 1.64; Al 9.55 9.49 1.61"}}, {"copies": 8, "per_nm²": 6.7, "each_further_copy_eV": {"rev-vdW-DF2": -2.01, "r²SCAN+rVV10": -2.16, "optB88-vdW": -2.02, "RPBE": -1.66, "range": "0.50 eV, 25% of their mean size (0.15 eV without RPBE)", "signs": "agree"}, "mean_of_all_copies_eV": {"rev-vdW-DF2": -2.03, "r²SCAN+rVV10": -2.19, "optB88-vdW": -2.05, "RPBE": -1.72}, "in_rev-vdW-DF2": {"copies_by_their_bonds": {"Al to 4 Ir": 8}, "bonds_to_the_slab_Å": {"Al–Ir": "2.49"}, "to_the_nearest_other_copy_Å": "3.86", "mean_bader_charge_e": 1.46, "work_function_eV": 3.72, "largest_move_of_a_slab_atom_Å": 0.06, "the_last_copy's_wavenumbers_cm-1": "246 247 297", "structure_Å": "Al 1.36 1.36 1.63; Al 6.82 6.82 1.63; Al 9.55 9.55 1.63; Al 1.36 6.82 1.63; Al 4.09 4.09 1.63; Al 6.82 1.36 1.63; Al 9.55 4.09 1.63; Al 4.09 9.55 1.63"}}, {"copies": 10, "per_nm²": 8.4, "each_further_copy_eV": {"rev-vdW-DF2": -1.06, "r²SCAN+rVV10": -1.24, "optB88-vdW": -1.01, "RPBE": -1.0, "range": "0.24 eV, 22% of their mean size (0.23 eV without RPBE)", "signs": "agree"}, "mean_of_all_copies_eV": {"rev-vdW-DF2": -1.83, "r²SCAN+rVV10": -2.0, "optB88-vdW": -1.84, "RPBE": -1.58}, "in_rev-vdW-DF2": {"copies_by_their_bonds": {"Al to 4 Ir": 10}, "bonds_to_the_slab_Å": {"Al–Ir": "2.47 to 2.60"}, "to_the_nearest_other_copy_Å": "2.82", "contacts_of_bonding_length_between_copies": {"Al–Al": 8}, "mean_bader_charge_e": 1.4, "work_function_eV": 4.09, "largest_move_of_a_slab_atom_Å": 0.08, "the_last_copy's_wavenumbers_cm-1": "233 243 281", "structure_Å": "Al 9.64 6.82 1.68; Al 4.18 1.36 1.68; Al 1.36 1.36 1.80; Al 6.82 6.82 1.80; Al 6.82 9.64 1.68; Al 1.36 4.18 1.68; Al 9.46 1.37 1.68; Al 4.01 6.82 1.68; Al 6.82 4.01 1.68; Al 1.36 9.46 1.68"}}, {"copies": 12, "per_nm²": 10.1, "each_further_copy_eV": {"rev-vdW-DF2": -0.91, "r²SCAN+rVV10": -1.11, "optB88-vdW": -0.86, "RPBE": -0.88, "range": "0.25 eV, 27% of their mean size (0.25 eV without RPBE)", "signs": "agree"}, "mean_of_all_copies_eV": {"rev-vdW-DF2": -1.68, "r²SCAN+rVV10": -1.85, "optB88-vdW": -1.68, "RPBE": -1.46}, "in_rev-vdW-DF2": {"copies_by_their_bonds": {"Al to 4 Ir": 12}, "bonds_to_the_slab_Å": {"Al–Ir": "2.53 to 2.63"}, "to_the_nearest_other_copy_Å": "2.73 to 2.80", "contacts_of_bonding_length_between_copies": {"Al–Al": 16}, "mean_bader_charge_e": 1.35, "work_function_eV": 4.42, "largest_move_of_a_slab_atom_Å": 0.08, "the_last_copy's_wavenumbers_cm-1": "207 243 266", "structure_Å": "Al 6.82 1.36 1.72; Al 4.09 6.82 1.72; Al 9.55 6.82 1.72; Al 6.82 9.48 1.78; Al 1.36 4.16 1.78; Al 4.09 9.62 1.79; Al 9.55 9.62 1.78; Al 1.36 1.36 1.72; Al 1.36 9.48 1.79; Al 4.09 4.02 1.79; Al 9.55 4.02 1.78; Al 6.82 4.16 1.78"}}, {"copies": 14, "per_nm²": 11.8, "each_further_copy_eV": {"rev-vdW-DF2": -0.56, "r²SCAN+rVV10": -0.63, "optB88-vdW": -0.51, "RPBE": -0.46, "range": "0.17 eV, 31% of their mean size (0.12 eV without RPBE)", "signs": "agree"}, "mean_of_all_copies_eV": {"rev-vdW-DF2": -1.52, "r²SCAN+rVV10": -1.68, "optB88-vdW": -1.51, "RPBE": -1.32}, "in_rev-vdW-DF2": {"copies_by_their_bonds": {"Al to 4 Ir": 14}, "bonds_to_the_slab_Å": {"Al–Ir": "2.53 to 2.64"}, "to_the_nearest_other_copy_Å": "2.73 to 2.85", "contacts_of_bonding_length_between_copies": {"Al–Al": 24}, "mean_bader_charge_e": 1.29, "work_function_eV": 4.69, "largest_move_of_a_slab_atom_Å": 0.11, "the_last_copy's_wavenumbers_cm-1": "216 230 231", "structure_Å": "Al 9.55 6.70 1.80; Al 4.09 1.24 1.80; Al 1.36 1.36 1.87; Al 6.82 6.82 1.87; Al 6.70 9.55 1.80; Al 1.24 4.09 1.80; Al 9.55 1.49 1.80; Al 4.09 6.95 1.80; Al 6.95 4.09 1.80; Al 1.49 9.55 1.80; Al 1.36 6.82 1.87; Al 6.82 1.36 1.87; Al 4.09 4.09 1.82; Al 9.55 9.55 1.82"}}, {"copies": 16, "per_nm²": 13.4, "each_further_copy_eV": {"rev-vdW-DF2": -0.42, "r²SCAN+rVV10": -0.44, "optB88-vdW": -0.42, "RPBE": -0.41, "range": "0.03 eV, 7% of their mean size (0.02 eV without RPBE)", "signs": "agree"}, "mean_of_all_copies_eV": {"rev-vdW-DF2": -1.38, "r²SCAN+rVV10": -1.52, "optB88-vdW": -1.37, "RPBE": -1.2}, "in_rev-vdW-DF2": {"copies_by_their_bonds": {"Al to 4 Ir": 12, "Al to 2 Ir": 4}, "bonds_to_the_slab_Å": {"Al–Ir": "2.56 to 2.65"}, "to_the_nearest_other_copy_Å": "2.71 to 2.73", "contacts_of_bonding_length_between_copies": {"Al–Al": 40}, "mean_bader_charge_e": 1.16, "work_function_eV": 4.72, "largest_move_of_a_slab_atom_Å": 0.19, "the_last_copy_is_bonded": "Al to 4 Ir", "the_last_copy's_wavenumbers_cm-1": "210 227 258", "structure_Å": "Al 7.02 9.55 1.82; Al 1.16 4.09 1.82; Al 1.16 -1.36 1.81; Al 7.02 6.82 1.82; Al 7.02 1.36 1.82; Al 4.09 4.10 1.87; Al 9.55 8.19 2.31; Al 1.16 1.36 1.82; Al 9.55 0.00 2.31; Al 9.55 5.46 2.31; Al 7.02 4.10 1.81; Al 9.55 2.73 2.31; Al 4.09 1.36 1.86; Al 1.16 6.82 1.81; Al 4.09 6.81 1.87; Al 4.09 9.56 1.86"}}], "denser_layers": "With 17 copies PET-MAD's relaxations left no such layer: a copy rose out of contact with the slab (32 starts). DFT didn't try that count. So the last row is where the search ended, and a real layer may saturate before or after it.", "whether_the_methods_agree_on_further_copies": {"margin_eV": 0.05, "on_each_member's_sign": {"agree": 8, "disagree": 0}, "on_each_pair's_order": {"agree": 25, "disagree": 0, "too_close_to_tell": 3}}, "run_times": ["a search for a fragment's layers with the learned potential PET-MAD (98 atoms): 897 s on 16 vCPUs (Intel Xeon).", "anneals by molecular dynamics, and relaxations with a learned potential, and not DFT, 8 runs (81 to 96 atoms): 95 to 131 s each on one shared H100.", "relaxations with a learned potential, and not DFT, 8 runs (81 to 96 atoms): 1 s each on one shared H100.", "rev-vdW-DF2 relaxation of a slab in our DFT code, 29 runs (80 to 96 atoms): 53 to 251 s each on 16 vCPUs (AMD EPYC, Intel Xeon).", "rev-vdW-DF2 single point on a slab in our DFT code, with a search for lower electronic states, 10 runs (80 to 96 atoms): 42 to 1,177 s each on 16 vCPUs (AMD EPYC, Intel Xeon).", "r²SCAN+rVV10 single point on a slab in our DFT code, with a search for lower electronic states, 9 runs (80 to 96 atoms): 165 to 754 s each on 16 vCPUs (AMD EPYC, Intel Xeon).", "optB88-vdW single point on a slab in our DFT code, with a search for lower electronic states, 9 runs (80 to 96 atoms): 58 to 112 s each on 16 vCPUs (AMD EPYC, Intel Xeon).", "RPBE single point on a slab in our DFT code, with a search for lower electronic states, 9 runs (80 to 96 atoms): 44 to 166 s each on 16 vCPUs (AMD EPYC, Intel Xeon).", "rev-vdW-DF2 force constants of an adsorbate by finite differences in our DFT code, 8 runs (81 to 96 atoms): 95 to 247 s each on 16 vCPUs (AMD EPYC, Intel Xeon)."]}